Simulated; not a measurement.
{"formula": "TlMnCl4", "space_group": "Cccm", "property": "band gap", "method": {"name": "HSE06, without phonons or spin–orbit coupling, but for the values that name the coupling", "program": "dft", "known_error": "In our tests on 44 magnetic insulators of 3d metals, HSE06 missed the measured gap, mostly an edge of absorption, by 0.7 eV on average, and was usually too wide."}, "notes": ["Whether the gap is direct is judged in the zone of the magnetic cell, which is twice as large as the crystal's primitive cell and folds its bands.", "That is with the moments along c, and is only an estimate, since a magnet's band edges may be other states in the two methods.", "The remaining notes are on the crystal's structure and ground state.", "r²SCAN+U+rVV10 can choose the wrong magnetic order, or give one to a crystal that really has none."], "caution": "The crystal's structure or ground state is in some doubt; see the notes after the results.", "structure": {"cell": {"a": 9.933, "b": 12.091, "c": 7.249}, "sites": [["Tl", "4e", 0.25, 0.25, 0], ["Mn", "4a", 0, 0, 0.25], ["Cl", "8h", 0, 0.1874, 0.25], ["Cl", "8l", 0.172, 0.9958, 0]], "relaxed_in": "r²SCAN+U+rVV10 (U = 1.7 eV on Mn)", "starting_structure": "a calculated one from the Alexandria database"}, "values": {"band_gap_eV": 1.43, "gap_type": "direct", "least_direct_gap_eV": 1.43, "band_gap_with_spin_orbit_eV": 1.42, "sizes_of_the_largest_moments_within_atomic_spheres_μB": {"Mn": 3.72}}, "ground_state": {"method": "r²SCAN+U+rVV10", "program": "dft", "energy_above_hull_meV_per_atom": 156, "band_gap_eV": 0.64, "band_gap_with_spin_orbit_eV": 0.62, "magnetic_order": "antiferromagnetic", "kind_of_order_is_decided_in_this_method": false}, "notes_on_the_results": {"notes": ["The gap with spin–orbit coupling is HSE06's, less the 0.01 eV that the coupling takes from the gap in r²SCAN+U+rVV10 on this structure.", "The remaining notes are on the crystal's structure and ground state.", "The magnetic order is undecided, since the lowest states are too close to rank with confidence.", "The gap depends on the order: in r²SCAN+U+rVV10 and on the same k-points, another state, with a net moment of 4.0 μB per formula unit, has a gap that is 0.20 eV narrower."]}, "run_times": {"this_property": ["HSE06 single point with band energies (24 atoms, 12 k-points, bands at 8 k-points, spin-polarised): 75 s on 32 vCPUs (Intel Xeon)."]}}